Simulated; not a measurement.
{"material": "amorphous Mg₀.₇Sc₀.₃O₁.₁₅ on GaN", "family": "amorphous insulators on GaN and silicon carbide", "design": {"channel": "GaN", "host": "Mg", "guest": "Sc", "share": 0.3, "nitrogen": 0}, "what": "one cell of amorphous Mg₀.₇Sc₀.₃O₁.₁₅", "formula": "Mg42Sc18O69", "method": "Quenched from the melt with the learned potential PET-MAD, which also gave the vibrations, and relaxed with its cell in r²SCAN (our DFT code). The gap with vibrations is from one snapshot, so its difference from the gap at rest is noisy. A gap is at Γ. It passes over one filled level for every 20 anions, and up to as many empty ones that are spread over fewer than ten atoms. The optical permittivity is from r²SCAN in VASP.", "check_against_measurements": {"summary": "Barriers for holes were compared with 18 photoemission values from three groups, mostly of simple oxides on GaN. A change of insulator within one group's values was 0.63 eV off, against 1.03 eV for predicting no change, but among the metal oxides alone it was hardly better than predicting no change. Barriers for electrons failed the same check (1.6 eV off, no better than no change), and oxynitrides, the interface's own dipole and the other properties are unchecked.", "properties": {"barrier for holes": {"bar": "missed, with an error in a change of 0.63 eV, where 0.5 was allowed and predicting no change gives 1.03", "least_change_taken_as_resolved": "0.65 eV"}}, "failed": {"barrier for electrons": "an error in a change of 1.63 eV, against a bar of 0.50 and 1.60 for predicting no change"}}, "known_limit": "Against 12 measured cases on GaN and SiC, ten of this method's conduction edges were within about 0.8 eV, as often high as low. MgO's was about 3 eV too low, and that of an oxide of Al and Ti 1.5 eV too high. So a change in the barrier for electrons between insulators was no better than predicting none.", "caveats": ["By our own rule, a cell is partly crystallised if its cations' strongest Bragg peak is over half a perfect crystal's. Glassy ones have 0.15 to 0.4 of it, and some lie between.", "The hybrid's gaps of these glasses can miss those of real films by about 2 eV either way. Silica's is 9.9 eV against a measured 8.9 (Afanas'ev and Stesmans, 2000), and MgO's barriers on GaN are 2.3 eV for holes and 0.1 for electrons, against a measured 1.2 and 2.8 (Supardan and colleagues, 2019)."], "quench_ps": 14.1, "partly_crystallised": false, "density_g_cm3": 3.171, "optical_permittivity_zz": 3.342, "gap_ev": {"r2scan": 3.73, "hse06": 4.689, "dielectric_dependent_pbe0": 5.87, "dielectric_dependent_pbe0_with_vibrations": 5.66}, "cations": {"Mg": {"anions_around": 4.595, "median_bond_angstrom": 2.019}, "Sc": {"anions_around": 5.667, "median_bond_angstrom": 2.111}}, "largest_force_left_ev_angstrom": 0.027, "structure_from_learned_potential": {"lattice_angstrom": [[11.535, 0.0, 0.0], [0.0, 11.535, 0.0], [0.0, 0.0, 11.535]], "sites_fractional": [["O", 0.7444, 0.4272, 0.7738], ["O", 0.6514, 0.2456, 0.4099], ["Mg", 0.5167, 0.311, 0.3239], ["O", 0.348, 0.8526, 0.4242], ["O", 0.4446, 0.5961, 0.0569], ["Mg", 0.5127, 0.9891, 0.9307], ["O", 0.8466, 0.5108, 0.9874], ["Sc", 0.0604, 0.7388, 0.7322], ["O", 0.3318, 0.6486, 0.8468], ["Mg", 0.1235, 0.5076, 0.2493], ["O", 0.553, 0.5486, 0.8335], ["Mg", 0.3574, 0.2003, 0.9567], ["O", 0.4369, 0.0523, 0.5816], ["Mg", 0.973, 0.2091, 0.8101], ["O", 0.0082, 0.7882, 0.8976], ["Mg", 0.4024, 0.4033, 0.5811], ["O", 0.5226, 0.1657, 0.8436], ["Mg", 0.3431, 0.4893, 0.3194], ["Mg", 0.7651, 0.7556, 0.0978], ["O", 0.052, 0.3434, 0.7394], ["Mg", 0.5979, 0.1722, 0.0862], ["Mg", 0.8385, 0.7017, 0.5788], ["Mg", 0.3277, 0.9186, 0.0716], ["Mg", 0.8061, 0.3546, 0.9256], ["O", 0.7949, 0.8568, 0.2427], ["O", 0.5267, 0.4802, 0.2488], ["Mg", 0.4195, 0.4139, 0.101], ["O", 0.0318, 0.0583, 0.7628], ["O", 0.6643, 0.0468, 0.9761], ["Mg", 0.0967, 0.5968, 0.4789], ["Mg", 0.3369, 0.816, 0.7899], ["O", 0.932, 0.9896, 0.0251], ["O", 0.2213, 0.2236, 0.0753], ["O", 0.0134, 0.1144, 0.2135], ["O", 0.4243, 0.8276, 0.1872], ["O", 0.4105, 0.3611, 0.939], ["Sc", 0.2229, 0.8321, 0.5392], ["O", 0.5654, 0.9263, 0.7668], ["Mg", 0.5722, 0.3393, 0.8618], ["Mg", 0.3294, 0.6189, 0.6696], ["Mg", 0.2072, 0.2841, 0.7157], ["Sc", 0.8879, 0.5218, 0.1649], ["O", 0.2837, 0.1578, 0.8052], ["Sc", 0.0553, 0.8443, 0.0619], ["Sc", 0.9504, 0.7487, 0.3009], ["Mg", 0.5644, 0.106, 0.4586], ["Mg", 0.1296, 0.4914, 0.7827], ["O", 0.7317, 0.6583, 0.7097], ["O", 0.3979, 0.7813, 0.6305], ["O", 0.1783, 0.6634, 0.6167], ["O", 0.7015, 0.8417, 0.5701], ["O", 0.7619, 0.1416, 0.172], ["O", 0.809, 0.1972, 0.8558], ["Sc", 0.2561, 0.7926, 0.2777], ["Mg", 0.3922, 0.4875, 0.8402], ["Sc", 0.3322, 0.1494, 0.2054], ["O", 0.7999, 0.9549, 0.7692], ["O", 0.67, 0.1207, 0.6178], ["O", 0.9785, 0.5714, 0.313], ["O", 0.1979, 0.7447, 0.107], ["Sc", 0.8749, 0.453, 0.4383], ["O", 0.5316, 0.337, 0.6727], ["Sc", 0.2644, 0.6088, 0.0298], ["O", 0.1364, 0.5162, 0.9533], ["Mg", 0.9387, 0.9437, 0.857], ["Mg", 0.0548, 0.2662, 0.2653], ["Sc", 0.4301, 0.1749, 0.6987], ["O", 0.6581, 0.3353, 0.0129], ["Mg", 0.7829, 0.2548, 0.2921], ["Sc", 0.0817, 0.1102, 0.0556], ["O", 0.4634, 0.5647, 0.5792], ["Mg", 0.4326, 0.6976, 0.4635], ["O", 0.7718, 0.4263, 0.2654], ["O", 0.6821, 0.737, 0.9401], ["O", 0.2614, 0.9812, 0.2298], ["O", 0.1931, 0.8764, 0.7232], ["O", 0.2847, 0.4473, 0.7139], ["O", 0.4699, 0.2643, 0.1689], ["O", 0.4146, 0.8497, 0.9342], ["Sc", 0.6847, 0.0846, 0.803], ["O", 0.1957, 0.1928, 0.3417], ["Mg", 0.8158, 0.1171, 0.0116], ["Mg", 0.1849, 0.0177, 0.8196], ["Mg", 0.7339, 0.5805, 0.8674], ["Mg", 0.2401, 0.3179, 0.4397], ["O", 0.3444, 0.6498, 0.3233], ["O", 0.1711, 0.9697, 0.9862], ["O", 0.0022, 0.2403, 0.9751], ["O", 0.1626, 0.9932, 0.4956], ["Mg", 0.655, 0.4577, 0.1299], ["Mg", 0.9824, 0.6163, 0.9475], ["O", 0.121, 0.7504, 0.3978], ["Mg", 0.1166, 0.0217, 0.321], ["O", 0.0297, 0.8896, 0.233], ["O", 0.6974, 0.4756, 0.5044], ["Mg", 0.3022, 0.0957, 0.4753], ["O", 0.0237, 0.4033, 0.1638], ["O", 0.1792, 0.4664, 0.401], ["O", 0.9319, 0.2954, 0.3729], ["Mg", 0.7878, 0.9849, 0.6], ["Mg", 0.0322, 0.9784, 0.6071], ["O", 0.9124, 0.0454, 0.5115], ["Mg", 0.9349, 0.2034, 0.5075], ["O", 0.8568, 0.3254, 0.5835], ["O", 0.9886, 0.5841, 0.7804], ["Sc", 0.5071, 0.6967, 0.9344], ["O", 0.9391, 0.6964, 0.1133], ["Sc", 0.5261, 0.9029, 0.5994], ["Sc", 0.6672, 0.5639, 0.3453], ["Sc", 0.695, 0.8249, 0.3869], ["Mg", 0.4815, 0.6705, 0.2144], ["Sc", 0.6202, 0.5332, 0.6628], ["Sc", 0.6881, 0.2953, 0.5784], ["O", 0.9616, 0.8192, 0.6246], ["Mg", 0.1197, 0.3616, 0.0322], ["O", 0.7066, 0.6164, 0.1731], ["O", 0.805, 0.6841, 0.4084], ["Mg", 0.881, 0.0021, 0.2025], ["Mg", 0.9089, 0.4513, 0.693], ["O", 0.9473, 0.5514, 0.5548], ["O", 0.579, 0.9471, 0.4169], ["O", 0.2665, 0.4794, 0.1573], ["Mg", 0.4432, 0.9429, 0.3122], ["O", 0.4186, 0.0701, 0.0549], ["O", 0.4282, 0.1154, 0.3508], ["O", 0.2947, 0.2421, 0.5813], ["O", 0.5704, 0.7049, 0.3651], ["O", 0.3971, 0.3702, 0.4189], ["Mg", 0.703, 0.8168, 0.7756]]}, "structure_after_r2scan": {"lattice_angstrom": [[11.52, -0.224, 0.059], [-0.224, 11.586, 0.006], [0.059, 0.006, 11.514]], "sites_fractional": [["O", 0.7399, 0.4259, 0.7685], ["O", 0.6494, 0.2505, 0.4128], ["Mg", 0.5112, 0.3063, 0.328], ["O", 0.3518, 0.8529, 0.4269], ["O", 0.4458, 0.5998, 0.0572], ["Mg", 0.5107, 0.9882, 0.9332], ["O", 0.8457, 0.51, 0.9837], ["Sc", 0.0639, 0.7384, 0.7345], ["O", 0.3367, 0.6485, 0.847], ["Mg", 0.1204, 0.5069, 0.2503], ["O", 0.5536, 0.5481, 0.8325], ["Mg", 0.3578, 0.199, 0.959], ["O", 0.4353, 0.0543, 0.5828], ["Mg", 0.9759, 0.2057, 0.8112], ["O", 0.0073, 0.7879, 0.8976], ["Mg", 0.4004, 0.4034, 0.5812], ["O", 0.5224, 0.167, 0.8425], ["Mg", 0.342, 0.4889, 0.319], ["Mg", 0.7698, 0.7515, 0.0954], ["O", 0.0509, 0.3416, 0.7349], ["Mg", 0.595, 0.1731, 0.0839], ["Mg", 0.8457, 0.6979, 0.577], ["Mg", 0.3275, 0.9162, 0.0753], ["Mg", 0.8005, 0.3568, 0.919], ["O", 0.7932, 0.8544, 0.2388], ["O", 0.5231, 0.484, 0.2491], ["Mg", 0.4148, 0.4144, 0.1019], ["O", 0.034, 0.0555, 0.7633], ["O", 0.6623, 0.0495, 0.9749], ["Mg", 0.0984, 0.5954, 0.4801], ["Mg", 0.3456, 0.8172, 0.7908], ["O", 0.9305, 0.9882, 0.0235], ["O", 0.2252, 0.2243, 0.0815], ["O", 0.0153, 0.1113, 0.2128], ["O", 0.4263, 0.83, 0.1912], ["O", 0.4088, 0.3617, 0.9398], ["Sc", 0.2236, 0.832, 0.5411], ["O", 0.5597, 0.9246, 0.7679], ["Mg", 0.5687, 0.3434, 0.861], ["Mg", 0.3311, 0.6188, 0.6702], ["Mg", 0.2059, 0.2826, 0.7196], ["Sc", 0.8871, 0.5176, 0.1616], ["O", 0.2819, 0.1585, 0.8085], ["Sc", 0.0566, 0.8435, 0.0628], ["Sc", 0.9494, 0.745, 0.3001], ["Mg", 0.5652, 0.1085, 0.4611], ["Mg", 0.1291, 0.4911, 0.7812], ["O", 0.734, 0.6593, 0.7063], ["O", 0.4002, 0.7796, 0.6299], ["O", 0.1795, 0.6609, 0.6189], ["O", 0.6952, 0.8462, 0.5729], ["O", 0.7612, 0.1406, 0.1716], ["O", 0.8121, 0.1999, 0.8563], ["Sc", 0.2578, 0.7925, 0.2804], ["Mg", 0.3905, 0.4876, 0.8417], ["Sc", 0.3317, 0.1487, 0.2074], ["O", 0.7975, 0.9594, 0.7677], ["O", 0.6703, 0.1236, 0.6186], ["O", 0.9743, 0.5687, 0.3113], ["O", 0.2, 0.748, 0.1076], ["Sc", 0.8738, 0.45, 0.4348], ["O", 0.5282, 0.3385, 0.6711], ["Sc", 0.2669, 0.6137, 0.0299], ["O", 0.1391, 0.5184, 0.9522], ["Mg", 0.9349, 0.9394, 0.8559], ["Mg", 0.0545, 0.2639, 0.2642], ["Sc", 0.4271, 0.1765, 0.6998], ["O", 0.6557, 0.3354, 0.0112], ["Mg", 0.7793, 0.2536, 0.2915], ["Sc", 0.0842, 0.1089, 0.0544], ["O", 0.4641, 0.5657, 0.5779], ["Mg", 0.4329, 0.6984, 0.4631], ["O", 0.7685, 0.4239, 0.2656], ["O", 0.6861, 0.7365, 0.9376], ["O", 0.2638, 0.9794, 0.2347], ["O", 0.201, 0.8736, 0.7276], ["O", 0.2845, 0.4467, 0.7153], ["O", 0.4698, 0.2676, 0.1687], ["O", 0.4152, 0.8455, 0.9411], ["Sc", 0.6838, 0.0867, 0.8038], ["O", 0.1948, 0.1898, 0.344], ["Mg", 0.8168, 0.1164, 0.0116], ["Mg", 0.1849, 0.0141, 0.8207], ["Mg", 0.7358, 0.5823, 0.8638], ["Mg", 0.2336, 0.3168, 0.4432], ["O", 0.3418, 0.6491, 0.3246], ["O", 0.1736, 0.9704, 0.9889], ["O", 0.0147, 0.2369, 0.9719], ["O", 0.1638, 0.9889, 0.4964], ["Mg", 0.6514, 0.4539, 0.1317], ["Mg", 0.9845, 0.6146, 0.9471], ["O", 0.1216, 0.7485, 0.3984], ["Mg", 0.1159, 0.0199, 0.3219], ["O", 0.0288, 0.8885, 0.2329], ["O", 0.6987, 0.4777, 0.5034], ["Mg", 0.302, 0.098, 0.4761], ["O", 0.0217, 0.4009, 0.162], ["O", 0.1732, 0.4625, 0.4012], ["O", 0.9298, 0.293, 0.3701], ["Mg", 0.7831, 0.9915, 0.5992], ["Mg", 0.0301, 0.9789, 0.6053], ["O", 0.9134, 0.0463, 0.5108], ["Mg", 0.9327, 0.2053, 0.5072], ["O", 0.856, 0.3269, 0.5804], ["O", 0.9901, 0.5811, 0.7802], ["Sc", 0.5107, 0.6976, 0.9321], ["O", 0.9425, 0.6938, 0.1127], ["Sc", 0.5242, 0.9066, 0.597], ["Sc", 0.6668, 0.5649, 0.3441], ["Sc", 0.6959, 0.8283, 0.387], ["Mg", 0.4799, 0.6735, 0.2157], ["Sc", 0.6189, 0.5347, 0.6597], ["Sc", 0.6867, 0.2997, 0.5822], ["O", 0.9674, 0.8172, 0.6274], ["Mg", 0.126, 0.3631, 0.035], ["O", 0.7145, 0.6112, 0.1733], ["O", 0.8067, 0.6927, 0.4093], ["Mg", 0.8801, 0.0002, 0.2], ["Mg", 0.9095, 0.4505, 0.6901], ["O", 0.9455, 0.5521, 0.5518], ["O", 0.5831, 0.9522, 0.4155], ["O", 0.2635, 0.4799, 0.1557], ["Mg", 0.4458, 0.9479, 0.3128], ["O", 0.4202, 0.071, 0.0566], ["O", 0.4312, 0.12, 0.3523], ["O", 0.292, 0.2415, 0.5838], ["O", 0.5727, 0.7049, 0.364], ["O", 0.392, 0.3709, 0.4186], ["Mg", 0.7, 0.818, 0.7645]]}, "run_times": ["r²SCAN and HSE06 on the channel's crystal in our DFT code (4 atoms): 11 s on 16 vCPUs (Intel Xeon).", "melt, quench and vibrations of the glass with PET-MAD, 6 runs (129 atoms): 1,053 to 1,224 s each on 4 vCPUs (Intel Xeon).", "r²SCAN relaxation of the glass in our DFT code, 6 runs (129 atoms): 95 to 346 s each on 16 vCPUs (AMD EPYC, Intel Xeon).", "levels of the glass in our DFT code, once with HSE06 and twice with dielectric-dependent PBE0, 6 runs (129 atoms): 349 to 527 s each on 16 vCPUs (AMD EPYC).", "melt and quench of the insulator on the channel with PET-MAD, 10 runs (306 atoms): 1,740 to 3,187 s each on 16 vCPUs (AMD EPYC).", "r²SCAN relaxation of the stack in our DFT code, 10 runs (396 atoms): 299 to 756 s each on 16 vCPUs (AMD EPYC, Intel Xeon)."]}